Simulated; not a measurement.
{"formula": "ScAl7N8", "space_group": "Cm", "property": "a dopant's or impurity's charge states, levels and formation energy", "of": {"defect": "interstitial Au"}, "series": ["Guests between the atoms in ScAl7N8 (Cm)", "Au between the atoms in different crystals"], "results": {"r²SCAN": {"method": {"name": "r²SCAN supercell at one k-point, searched from several starting structures in PBEsol, corrected for its size, and set against HSE06's band edges, with the energies of the states that are stable or nearly so from a larger supercell of 128 atoms", "program": "VASP 6.6.1 for the supercells and the alignment of the band edges, and our DFT code for the host's permittivities, gap in HSE06 and competing phases, with our own scripts for the search, the relaxations and the size correction", "known_error": "As it's run here, against 10 measured levels of interstitials (all in Si or Ge), this method was 0.08 eV off on average, or 7% of the gap (18% at worst), where guessing mid-gap is 27% off. Any that it didn't find in the gap (2) count as at its edge. That passed our mark. As it's run here, against 33 measured levels of 4d and 5d metals on a site (21 in Si or Ge), this method was 0.18 eV off on average, or 14% of the gap (35% at worst), and mostly too high, where guessing mid-gap is 26% off. Any that it didn't find in the gap (5) count as at its edge. That passed our mark. The tests of the method as it's run here weren't blind: the calculation, and our rules for which values count, were refined after results on those cases had been seen, though nothing was fitted to them. Formation energies were checked only for 8 interstitial 3d metals in Si, and were 0.43 eV (16%) from measured ones on average, and mostly too low.", "formation_energies": "They are VASP's, all shifted by under 0.01 eV, which is our DFT code's difference from it on single points at a charge of +1, each with its own elements. That is because VASP's PAW files here are lighter."}, "values": {"host_band_gap_in_HSE06_eV": 5.35, "stable_charges": [2, 1, -1], "further_charges_may_be_stable": true, "transition_levels": [{"charges": "+2/+1", "above_valence_band_eV": 0.31, "below_conduction_band_eV": 5.04}, {"charges": "+1/-1", "above_valence_band_eV": 4.08, "below_conduction_band_eV": 1.26}], "formation_energy_with_fermi_level_at_valence_band_top_eV": {"+2": 3.2, "+1": 3.5, "0": 7.63, "-1": 11.67, "-2": 17.06, "-3": 22.67}, "formation_energy_with_fermi_level_in_mid_gap_eV": 6.18, "growth_for_these_energies": {"favours_the_defect": "most", "chemical_potentials_from_elements_at_0_K_eV": {"Au": 0.0}, "in_equilibrium_with": ["elemental Au"]}, "unpaired_electrons": {"+2": 1, "+1": 0, "-1": 0}, "capture_of_a_carrier": {"charge_before": -1, "captures": "hole", "zero_phonon_line_eV": 4.04, "relaxation_energy_eV": 0.84, "mean_phonon_energy_meV": 63, "huang_rhys_factor": 13.3, "classical_barrier_to_nonradiative_capture_eV": 3.06, "emission_peak_if_radiative_eV": 3.21, "emission_width_at_300_K_eV": 0.59}}, "bader_charges": {"method": "Bader's partition of r²SCAN's density in our DFT code, on VASP's structures and spins, in units of e. They are usually much smaller than formal charges.", "by_the_cell's_charge": {"+3": {"guest": 0.39, "nearest_neighbours": [{"element": "N", "count": 2, "mean_charge": -1.96, "in_the_perfect_crystal": -2.49}]}, "+2": {"guest": 0.17, "nearest_neighbours": [{"element": "N", "count": 2, "mean_charge": -1.99, "in_the_perfect_crystal": -2.42}]}, "+1": {"guest": -0.22, "nearest_neighbours": [{"element": "Al", "count": 2, "mean_charge": 2.48, "in_the_perfect_crystal": 2.5}, {"element": "N", "count": 2, "mean_charge": -2.05, "in_the_perfect_crystal": -2.5}]}, "−1": {"guest": -1.14, "nearest_neighbours": [{"element": "Al", "count": 3, "mean_charge": 2.47, "in_the_perfect_crystal": 2.5}, {"element": "N", "count": 2, "mean_charge": -2.22, "in_the_perfect_crystal": -2.5}]}}}, "second_code": {"method": "Our DFT code repeated the stable states in r²SCAN as single points on VASP's structures and spins, with its own PAW files and its own energies of the elements. It then searched each for a lower electronic state, with the spin free and the atoms held. The structures, the band edges, any change in a larger supercell and any hydrogen-like estimate are taken from the first calculation, so those aren't checked.", "levels_above_valence_band": {"(+2/+1)": {"VASP_eV": 0.31, "dft_eV": 0.29, "difference_as_percent_of_the_gap": -0.4}, "(+1/−1)": {"VASP_eV": 4.08, "dft_eV": 4.09, "difference_as_percent_of_the_gap": 0.1}}, "formation_energy_from_the_elements_in_mid_gap": {"VASP_eV": 6.18, "dft_eV": 6.18, "difference_as_percent": -0.1}, "search_by_charge": {"+3": "It found no state more than 0.05 eV lower.", "+2": "It found no state more than 0.05 eV lower.", "+1": "It found no state more than 0.05 eV lower.", "−1": "It found no state more than 0.05 eV lower."}}, "g0w0": {"method": "Our DFT code ran G₀W₀ from r²SCAN, without spin–orbit coupling, on the host's own cell, with a k-mesh of 3×3×3, and on the defect's closed shells, with the supercell's 64 sites and one k-point. A closed shell's quasiparticle gives the level with the atoms held, and our own code corrects that for the cell's size, taking its charge as a point. VASP's energy of the relaxation that follows is added where an electron leaves, and subtracted where one arrives. A level that takes several electrons at once is the mean of its steps. These levels weren't converged in the cell's size or checked against measurements, and a d or f level can depend strongly on the functional from which G₀W₀ starts.", "host's_gap_eV": 5.98, "levels": {"(+2/+1)": {"r²SCAN's_level_as_percent_of_HSE06's_gap": 6, "no_value_in_G₀W₀": "Some of the charge went to a band."}, "(+1/−1)": {"r²SCAN's_level_as_percent_of_HSE06's_gap": 76, "G₀W₀'s_level_above_its_valence_band_eV": 4.33, "as_percent_of_its_gap": 72, "steps": [{"from_charge": 1, "to_charge": 0, "G₀W₀'s_level_with_the_atoms_held_eV": 5.49, "r²SCAN's_relaxation_energy_eV": 1.18, "change_in_a_larger_supercell_eV": 0.12}, {"from_charge": -1, "to_charge": 0, "G₀W₀'s_level_with_the_atoms_held_eV": 3.22, "r²SCAN's_relaxation_energy_eV": 0.84, "change_in_a_larger_supercell_eV": 0.17}]}}}}, "HSE06": {"method": {"name": "HSE06 supercell at one k-point, with the atoms relaxed from where r²SCAN left them after a search in PBEsol, and also from where the other hybrid did, and corrected for its size, with r²SCAN's changes of energy in a larger supercell of 128 atoms", "program": "Our DFT code, after the semilocal runs in VASP 6.6.1, with our own scripts for the search, the relaxations and the size correction", "known_error": "As it's run here, against 9 measured levels of interstitials (all in Si or Ge), this method was 0.13 eV off on average, or 12% of the gap (28% at worst), where guessing mid-gap is 26% off. Any that it didn't find in the gap (2) count as at its edge. That missed our pass mark, since it lacked over a fifth of the levels. It gave no value for 1 more. As it's run here, against 33 measured levels of 4d and 5d metals on a site (21 in Si or Ge), this method was 0.12 eV off on average, or 10% of the gap (32% at worst), and mostly too high, where guessing mid-gap is 26% off. Any that it didn't find in the gap (6) count as at its edge. That passed our mark. The tests of the method as it's run here weren't blind: the calculation, and our rules for which values count, were refined after results on those cases had been seen, though nothing was fitted to them."}, "values": {"host_band_gap_eV": 5.35, "stable_charges": [2, 1, -1, -2], "further_charges_may_be_stable": true, "transition_levels": [{"charges": "+2/+1", "above_valence_band_eV": 0.12, "below_conduction_band_eV": 5.23}, {"charges": "+1/-1", "above_valence_band_eV": 4.09, "below_conduction_band_eV": 1.26}, {"charges": "-1/-2", "above_valence_band_eV": 5.26, "below_conduction_band_eV": 0.08}]}}, "DD-RSH-CAM": {"method": {"name": "DD-RSH-CAM supercell at one k-point, with the atoms relaxed from where r²SCAN left them after a search in PBEsol, and also from where the other hybrid did, and corrected for its size, with r²SCAN's changes of energy in a larger supercell of 128 atoms", "program": "Our DFT code, after the semilocal runs in VASP 6.6.1, with our own scripts for the search, the relaxations and the size correction", "known_error": "As it's run here, against 9 measured levels of interstitials (all in Si or Ge), this method was 0.23 eV off on average, or 20% of the gap (54% at worst), and mostly too high, where guessing mid-gap is 26% off. Any that it didn't find in the gap (2) count as at its edge. That missed our pass mark, since it lacked over a fifth of the levels. It gave no value for 1 more. As it's run here, against 31 measured levels of 4d and 5d metals on a site (21 in Si or Ge), this method was 0.17 eV off on average, or 13% of the gap (32% at worst), and mostly too high, where guessing mid-gap is 25% off. Any that it didn't find in the gap (6) count as at its edge. That passed our mark. It gave no value for 2 more. The tests of the method as it's run here weren't blind: the calculation, and our rules for which values count, were refined after results on those cases had been seen, though nothing was fitted to them."}, "values": {"host_band_gap_eV": 6.0, "stable_charges": null, "transition_levels": [{"charges": "+4/+3", "above_valence_band_eV": null, "below_conduction_band_eV": null}, {"charges": "+3/+2", "above_valence_band_eV": null, "below_conduction_band_eV": null}, {"charges": "+2/+1", "above_valence_band_eV": 0.47, "below_conduction_band_eV": 5.54}, {"charges": "+1/-1", "above_valence_band_eV": 4.67, "below_conduction_band_eV": 1.34}, {"charges": "-1/-2", "above_valence_band_eV": 5.84, "below_conduction_band_eV": 0.17}]}}}, "agreement": "The functionals r²SCAN and HSE06 agree that this defect can turn positive (a donor level) or negative (an acceptor level), but not on its charges: in r²SCAN it is stable at a charge of +2, +1 and −1; in HSE06 at +2, +1, −1 and −2. A level counts here however deep it is, and needn't dope the crystal. Further charges may be stable in each. The defect has no settled list of charges in DD-RSH-CAM. Of the levels that can be compared, (+2/+1) differs most: r²SCAN, HSE06 and DD-RSH-CAM put it 6%, 2% and 8% of the way up their gaps, and differ by 6% of the gap. Levels that aren't settled in DD-RSH-CAM are left out of this comparison, and may differ more. These results aren't independent: the hybrids start from r²SCAN's structures and spins, or from each other's, and try no other charge, and r²SCAN takes HSE06's band edges.", "formation_energy_from_the_elements_in_mid_gap": {"about": "The guest comes from its element at 0 K, and any atom that it replaces returns to its own, so no compound limits their chemical potentials. The Fermi level is in the middle of HSE06's gap, and each method has its own lowest charge there. The elements have r²SCAN's structures and magnetic orders in each method, but for weak moments and moves worth under 0.05 eV, and any change that r²SCAN found in a larger supercell is added in each. Unless it's noted otherwise, the r²SCAN and rev-vdW-DF2 values are VASP's, shifted by our DFT code's difference from it on single points in r²SCAN. The HSE06 value comes from the same code and supercells as its levels, with no dispersion forces. The rev-vdW-DF2 value comes from single points in VASP on r²SCAN's structures and spins, at each charge within 0.5 eV of the lowest in r²SCAN. HSE06's and rev-vdW-DF2's formation energies haven't been checked against measurements.", "r²SCAN": {"program": "VASP, shifted towards our DFT code", "charge": 1, "energy_eV": 6.18}, "HSE06": {"program": "our DFT code", "charge": 1, "energy_eV": 6.14, "by_charge_with_fermi_level_at_valence_band_top_eV": {"+2": 3.35, "+1": 3.47, "−1": 11.65, "−2": 16.91}}, "rev-vdW-DF2": {"program": "VASP, shifted towards our DFT code", "charge": 1, "energy_eV": 6.28}, "agreement": {"on_the_sign": "they agree", "spread_eV": 0.14, "spread_as_percent_of_the_mean_size": 2}}, "explaining_quantities": {"about": "These are for the first supercell, and the charges that came out stable, except those whose energy is only an estimate. Each functional relaxes from the last one's structure, and stops once it's predicted to gain under 8 meV more (16 in r²SCAN, after its first step), so distances may be a few hundredths of an Å off its own minimum, or still the last one's. One k-point can split bonds that should be equal, by as much as 6% for a soft centre in a narrow gap, and so a splitting of that size doesn't show a real distortion. A guest's move off its site may be false too. Orbitals are Kohn–Sham ones at the supercell's one k-point, which misses the band edges, and count from that functional's own valence-band top with no correction for the cell's charge, so they aren't transition levels. The nearest atoms needn't all be bonded.", "host_band_edges_on_r²SCAN's_structure_with_the_mean_potentials_aligned": {"r²SCAN": {"valence_band_top_eV": 0.0, "conduction_band_bottom_eV": 4.67}, "HSE06": {"valence_band_top_eV": -0.62, "conduction_band_bottom_eV": 4.72}}, "host_static_permittivity_in_r²SCAN_principal_values": [8.4, 8.5, 10.1], "r²SCAN": {"moments_and_shares": "within VASP's atomic spheres", "by_charge": {"+3": {"is_settled": false, "nearest_atoms_Å": {"N": [1.99, 2.07, 2.48], "Al": [2.44]}, "largest_move_of_a_host_atom_Å": 1.81, "the_cell's_moment_μB": 0, "highest_filled_orbital": {"eV": 0.0, "percent_on_the_guest": 20}, "lowest_empty_orbital": {"eV": 0.66, "percent_on_the_guest": 36}}, "+2": {"nearest_atoms_Å": {"N": [1.98, 2.07, 2.58], "Al": [2.43]}, "largest_move_of_a_host_atom_Å": 1.71, "the_cell's_moment_μB": 1, "moment_on_the_guest_μB": 0.27, "highest_filled_orbital": {"eV": 0.36, "percent_on_the_guest": 34}, "lowest_empty_orbital": {"eV": 0.8, "percent_on_the_guest": 38}}, "+1": {"nearest_atoms_Å": {"N": [1.96, 2.09], "Al": [2.25, 2.39]}, "largest_move_of_a_host_atom_Å": 1.2, "the_cell's_moment_μB": 0, "highest_filled_orbital": {"eV": 0.06, "percent_on_the_guest": 16}, "lowest_empty_orbital": {"eV": 4.51, "percent_on_the_guest": 32}}, "-1": {"nearest_atoms_Å": {"N": [2.15, 2.46], "Al": [2.18, 2.54, 2.57], "Sc": [2.69]}, "largest_move_of_a_host_atom_Å": 1.3, "the_cell's_moment_μB": 0, "highest_filled_orbital": {"eV": 2.57, "percent_on_the_guest": 31}, "lowest_empty_orbital": {"eV": 4.6, "percent_on_the_guest": 18}}}}, "HSE06": {"moments_and_shares": "Hirshfeld's and Voronoi's, in our DFT code", "by_charge": {"+2": {"nearest_atoms_Å": {"N": [1.97, 2.06, 2.55], "Al": [2.43]}, "largest_move_of_a_host_atom_Å": 1.72, "the_cell's_moment_μB": 1, "moment_on_the_guest_μB": 0.32, "highest_filled_orbital": {"eV": 0.46, "percent_on_the_guest": 25}, "lowest_empty_orbital": {"eV": 1.61, "percent_on_the_guest": 32}}, "+1": {"nearest_atoms_Å": {"N": [1.96, 2.06], "Al": [2.27, 2.39]}, "largest_move_of_a_host_atom_Å": 1.21, "the_cell's_moment_μB": 0, "highest_filled_orbital": {"eV": 0.1, "percent_on_the_guest": 15}, "lowest_empty_orbital": {"eV": 5.36, "percent_on_the_guest": 19}}, "-1": {"nearest_atoms_Å": {"N": [2.14, 2.45], "Al": [2.2, 2.53, 2.58]}, "largest_move_of_a_host_atom_Å": 1.3, "the_cell's_moment_μB": 0, "highest_filled_orbital": {"eV": 2.83, "percent_on_the_guest": 23}, "lowest_empty_orbital": {"eV": 5.41, "percent_on_the_guest": 17}}, "-2": {"nearest_atoms_Å": {"N": [2.14, 2.7], "Al": [2.18, 2.51]}, "largest_move_of_a_host_atom_Å": 1.29, "the_cell's_moment_μB": 1, "moment_on_the_guest_μB": 0.22, "highest_filled_orbital": {"eV": 3.9, "percent_on_the_guest": 23}, "lowest_empty_orbital": {"eV": 5.16, "percent_on_the_guest": 21}}}}, "DD-RSH-CAM": {"moments_and_shares": "Hirshfeld's and Voronoi's, in our DFT code", "by_charge": {"+4": {"is_settled": false, "nearest_atoms_Å": {"N": [2.12, 2.12, 2.16, 2.16, 2.53, 2.6]}, "largest_move_of_a_host_atom_Å": 1.03, "the_cell's_moment_μB": 1, "moment_on_the_guest_μB": 0.16, "highest_filled_orbital": {"eV": -0.05, "percent_on_the_guest": 4}, "lowest_empty_orbital": {"eV": 2.61, "percent_on_the_guest": 17}}, "+3": {"is_settled": false, "nearest_atoms_Å": {"N": [1.97, 2.04, 2.48], "Al": [2.46]}, "largest_move_of_a_host_atom_Å": 1.82, "the_cell's_moment_μB": 0, "highest_filled_orbital": {"eV": -0.04, "percent_on_the_guest": 12}, "lowest_empty_orbital": {"eV": 2.23, "percent_on_the_guest": 30}}, "+2": {"is_settled": false, "nearest_atoms_Å": {"N": [1.97, 2.06, 2.54], "Al": [2.43]}, "largest_move_of_a_host_atom_Å": 1.73, "the_cell's_moment_μB": 1, "moment_on_the_guest_μB": 0.33, "highest_filled_orbital": {"eV": 0.45, "percent_on_the_guest": 24}, "lowest_empty_orbital": {"eV": 2.49, "percent_on_the_guest": 32}}, "+1": {"is_settled": false, "nearest_atoms_Å": {"N": [1.96, 2.07], "Al": [2.27, 2.39]}, "largest_move_of_a_host_atom_Å": 1.21, "the_cell's_moment_μB": 0, "highest_filled_orbital": {"eV": 0.12, "percent_on_the_guest": 16}, "lowest_empty_orbital": {"eV": 6.32, "percent_on_the_guest": 20}}, "-1": {"is_settled": false, "nearest_atoms_Å": {"N": [2.14, 2.46], "Al": [2.21, 2.52, 2.6]}, "largest_move_of_a_host_atom_Å": 1.29, "the_cell's_moment_μB": 0, "highest_filled_orbital": {"eV": 3.06, "percent_on_the_guest": 24}, "lowest_empty_orbital": {"eV": 6.34, "percent_on_the_guest": 18}}, "-2": {"is_settled": false, "nearest_atoms_Å": {"N": [2.14, 2.72], "Al": [2.18, 2.5]}, "largest_move_of_a_host_atom_Å": 1.28, "the_cell's_moment_μB": 1, "moment_on_the_guest_μB": 0.22, "highest_filled_orbital": {"eV": 4.18, "percent_on_the_guest": 24}, "lowest_empty_orbital": {"eV": 6.11, "percent_on_the_guest": 22}}}}}, "structure": {"host": {"relaxed_in": "r²SCAN", "relaxed_by": "our DFT code", "cell": {"a": 10.037, "b": 6.322, "c": 7.426, "beta": 132.42}, "sites": [["Sc", "2a", 0, 0, 0], ["Al", "2a", 0.0914, 0, 0.6677], ["Al", "2a", 0.5068, 0, 0.0055], ["Al", "2a", 0.5827, 0, 0.6645], ["Al", "4b", 0.2545, 0.253, 0.5017], ["Al", "4b", 0.3413, 0.2476, 0.1728], ["N", "2a", 0.2063, 0, 1.0004], ["N", "2a", 0.2828, 0, 0.6684], ["N", "2a", 0.7005, 0, 0.0034], ["N", "2a", 0.7621, 0, 0.6476], ["N", "4b", 0.0329, 0.2643, 0.1804], ["N", "4b", 0.4455, 0.2523, 0.5034]], "starting_structure": "an ordered model of a disordered alloy, made by putting other elements into a structure from the Materials Project or the Crystallography Open Database and relaxing it with the learned potential PET-OMat"}, "defect_in_r²SCAN": {"supercell_vectors_Å": [[-5.012, 6.322, 5.48], [5.012, 6.322, -5.48], [-5.026, 6.322, -5.484]], "the_16_nearest_atoms_from_the_guest_by_charge_Å": {"+3, not settled": [["N", -0.31, 1.4, -1.38], ["N", -0.25, -0.65, 1.95], ["Al", 1.27, -2.02, 0.54], ["N", 0.03, -2.27, -1.02], ["N", 2.42, -0.71, -0.08], ["N", -2.65, -0.39, -0.09], ["Al", 0.42, 2.72, -0.18], ["Al", -2.25, 1.12, -1.16], ["Al", -2.17, -0.56, 1.74], ["Al", 0.46, 1.03, 2.63], ["N", -0.2, 2.55, 1.64], ["Sc", -2.06, -2.1, -1.09], ["Sc", 2.87, 1.02, -1.11], ["Al", 0.4, 1.07, -3.07], ["Al", 3.02, -0.49, 1.71], ["N", 2.28, 2.67, -0.09]], "+2": [["N", -0.39, -1.88, -0.49], ["N", -0.08, 2.06, -0.23], ["Al", 1.14, 1.54, 1.5], ["N", 2.43, 0.41, 0.77], ["N", -0.2, 0.34, 2.59], ["Al", 0.33, -1.45, -2.2], ["Al", -2.28, -1.45, -0.25], ["Al", 0.42, 1.86, -2.09], ["Sc", -2.2, 1.8, -0.25], ["N", -2.76, 0.09, 0.73], ["N", -0.25, 0.23, -2.94], ["Sc", 2.78, -1.34, -0.24], ["Al", 0.37, -3.08, 0.69], ["Al", -2.11, 0.22, 2.5], ["N", 2.21, -1.36, -2.2], ["Al", 3.0, 1.83, -0.32]], "+1": [["N", 1.82, 0.02, 0.73], ["N", -1.63, 0.02, -1.3], ["Al", -2.06, 0.03, 0.9], ["Al", 1.86, 0.03, -1.5], ["Al", -0.91, -1.59, -2.17], ["Al", -0.91, 1.64, -2.16], ["N", 1.06, -1.57, -2.18], ["N", 1.06, 1.62, -2.18], ["N", -1.8, -1.55, 1.74], ["Al", 1.84, -1.63, 1.63], ["Al", 1.84, 1.68, 1.63], ["N", -1.81, 1.61, 1.74], ["Sc", -0.9, -3.02, 0.64], ["Sc", -0.9, 3.07, 0.64], ["N", 1.2, -3.08, 0.63], ["N", 1.2, 3.13, 0.63]], "-1": [["N", 2.06, 0.51, 0.33], ["Al", -1.9, 0.23, 1.05], ["N", -1.47, 0.46, -1.92], ["Al", 1.93, 0.45, -1.59], ["Al", 1.86, -1.15, 1.34], ["Sc", -0.81, -2.52, 0.47], ["Al", -0.78, -1.19, -2.36], ["N", 1.19, -1.19, -2.37], ["N", -1.92, -1.43, 1.83], ["N", -1.68, 1.96, 1.6], ["N", 1.34, -2.72, 0.42], ["Al", 1.97, 2.04, 1.38], ["Al", -0.76, 2.04, -2.43], ["N", 1.19, 2.03, -2.38], ["N", -1.45, -2.73, -1.48], ["Sc", -0.81, 3.38, 0.43]]}}}, "notes": {"on all the methods": ["Charges from +5 to −3 were calculated, in a supercell of 64 atoms whose images lie 9.8 Å apart. There, at one mean-value k-point, away from Γ, VASP relaxed 324 defect structures with PBEsol, and then, with r²SCAN, the best at each charge that the defect held. A relaxation stops, often at its first step in the second functional, once it is predicted to gain under 4 meV more in the first or 8 meV in the second (16 after its first step), and that gain is counted. One that runs out of steps may have up to 50 meV left. The size correction (after Kumagai and Oba) uses a static permittivity of 8.4 to 10.1 by axis. Of the structures in PBEsol, 180 began from random places, at charges of +4, +3, +2, +1, 0, −1, −2 and −3, and two of these came to no usable end. An earlier best structure at each such charge was also relaxed further in PBEsol, towards a tolerance of 0.2 meV. Where PBEsol left other forms near the best there, the lowest few were relaxed in r²SCAN too. Last, 13 in PBEsol began from the best structure of a nearby charge. That stage, with its finds carried to nearby charges, lowered the first supercell's own state by 0.35 eV at +2, 0.06 eV at 0, 0.14 eV at −1 and 0.20 eV at −3. Since the first supercell's size can decide between close structures, 16 more of them, at charges of +4, +3, +1, 0, −1, −2 and −3, were relaxed in r²SCAN in a larger one too. So were four that came of relaxing a winner's structure at a nearby charge in the first supercell, at charges of +5, +4, +2 and +1. For the charge +3 such a structure lies 0.89 eV (17% of HSE06's gap) below the earlier choice there, and 0.05 eV above it in the first supercell. It takes that one's place in both cells. Of those, one gave no usable comparison. A structure that was replaced didn't go on to the hybrids, in which it could be the lower.", "Only its likeliest places and some random ones were calculated, so a lower one may have been missed.", "A guest that takes a host atom's site, and leaves that atom between the others, can count as this defect too, but the search often misses such forms. The values aren't compared with those of the two as separate defects, which may cost less.", "At a charge of 0, −1, −2 and −3 the larger supercell changed the energy by far more than is usual, so the two cells may have relaxed to different structures, and the energies and levels there are less sure.", "Only the nearest neighbours are listed, so longer bonds may be left out.", "Every value leaves out spin–orbit coupling, which in r²SCAN hardly changes the host's gap. It is strong in the 5d shell of Au, so any level or spin that involves that shell is less sure.", "The host was relaxed with its symmetry kept. On a coarser k-mesh that both codes took, VASP's gap with the supercell's PAW files differs from our DFT code's in HSE06 by −0.011 eV (−0.2%), and in DD-RSH-CAM by −0.051 eV (−0.8%). The conduction-band bottom is set by our DFT code's gap, so depths below it from VASP's cells would change by as much against VASP's own.", "DD-RSH-CAM's share of exact exchange comes from the electronic permittivity in r²SCAN, and wasn't made self-consistent. Fitted to the screening in the random-phase approximation on r²SCAN's bands, its inverse range is 1.42 Å⁻¹.", "The search can still miss a lower structure. In 91 settled defects of a random sample, twelve further random starting structures at each charge that they held lowered the least energy at some Fermi level by over 0.1 eV in 11, in r²SCAN's first supercell. The median of those falls was 0.4 eV (17% of the gap), and the largest 1.9 eV. Counting unstable charges too, 27 of 424 states fell by over 0.1 eV. This record's search had one more round than was tested there, and how often that still misses a structure wasn't measured.", "At a charge of +2, 0, −1 and −3, the search's last stage replaced its earlier state, for a gain of under 0.5 eV. That earlier state could still be the lower in a larger supercell or a hybrid.", "To scale any error here, 0.1 eV is 1.9% of this crystal's gap in HSE06. The tests and other runs of ours that the methods' notes cite mostly used earlier builds of the programs."], "on r²SCAN": ["Aligned by the mean electrostatic potential, HSE06's valence-band top lies 0.62 eV below r²SCAN's, and its conduction-band bottom 0.05 eV above r²SCAN's, whose gap is 4.67 eV with the supercell's settings. Unless it is said below, a deep level stays put while those edges move, so its depth changes by that edge's shift.", "With r²SCAN, VASP also relaxed the states that are stable or nearly so in a larger supercell, of 128 atoms whose images lie 11.9 Å apart, and corrected them likewise. That changed their energies by +0.56 eV at +4, +0.14 eV at +3, +0.05 eV at +2, +0.39 eV at +1, +0.51 eV at 0, +0.68 eV at −1, +0.89 eV at −2 and +1.10 eV at −3. The results include those changes, while the structures and the relaxation that follows a capture are the first cell's. Any other charge takes the change of the nearest one that was repeated, or of that one's earlier structure where the larger cell chose another. Counting from the valence-band top, and with the structures that the larger cell chose, the first cell alone gave (+4/+3) at 0.03 eV; (+3/+1) at 0.14 eV; (+1/−1) at 3.94 eV; (−1/−2) at 5.18 eV. Not all of that is settled. A still larger cell might move (+2/+1), (+1/−1) and the formation energy by up to as much again, either way.", "The level (+1/−1) takes more than one electron at once, but there the charge 0 lies 0.04 eV higher, so near that a negative U isn't shown.", "At a charge of +3, it has 2 N at 1.99 to 2.07 Å, and one Al atom has moved 1.8 Å away from it. At a charge of +2, with one unpaired electron and 48% of the atoms' spin on one Au and one N, it has 2 N at 1.98 to 2.07 Å, and one Al atom has moved 1.7 Å away from it. At a charge of +1, it has 2 N at 1.96 to 2.09 Å and 2 Al at 2.25 to 2.39 Å, and one Al atom has moved 1.2 Å away from it. At a charge of −1, it has 2 N at 2.15 to 2.46 Å and 3 Al at 2.18 to 2.57 Å, and one Al atom has moved 1.3 Å away from it.", "At a charge of −3 it or the atoms near it can rearrange, but the best such structure that was found misses being stable by 0.30 eV where it comes nearest: it has 6 Al at 2.18 to 3.01 Å, 1 N at 2.25 Å and 2 Sc at 2.85 to 3.12 Å, and one Al atom has moved 1.3 Å away from it.", "At a charge of −1 the defect can capture a hole from the valence-band top, which frees 4.04 eV. The atoms then move, by 3.1 amu^½ Å in mass-weighted distance, and give 0.84 eV to phonons, so the emission peaks at 3.21 eV. Of that relaxation, 0.22 eV is the correction for the cell's size, mostly for the ions' polarisation beyond it. The motion and its forces are only those within the cell. By the forces that set off that motion, the phonons' mean energy is 63 meV, and so the Huang–Rhys factor is 13. That makes the band 0.54 eV wide at half its height in the cold, and 0.59 eV at 300 K. The two states' parabolas cross 3.1 eV up, which is the classical barrier to capture without light. Any error in HSE06's gap passes into these energies. This capture is at the level (0/−1), 4.04 eV above the valence-band top and 1.30 eV below the conduction-band bottom. That isn't among the levels above, since the state at a charge of 0 misses being stable by 0.04 eV where it comes nearest. In that state, with one unpaired electron and 51% of the atoms' spin on one Au and one N, it has 2 N at 2.10 to 2.23 Å and 2 Al at 2.22 to 2.48 Å, and one Al atom has moved 1.3 Å away from it. Stiff modes rule the phonons' mean energy, so the Huang–Rhys factor is a lower bound. This isn't the light of a transition within Au's own d or f shells, which wasn't calculated. The hole is taken from its band's edge, though by this method it first traps itself in this crystal, by 0.40 eV, which would lower the zero-phonon line by as much. In our tests of an earlier version of this method in GaN, emission peaks were 0.15 to 0.9 eV too low, or 4 to 26% of its gap.", "Where Au has a partly filled d or f shell, its levels are less sure, since r²SCAN misplaces such a shell. The spin isn't settled, since in the first supercell, with two unpaired electrons the charge of +3 lies only about 0.14 eV higher than with none.", "At a charge of +3, but for the move of the valence-band top to HSE06's, holes are bound hardly more deeply than in the perfect crystal, if at all, and may lie on the host. So that charge isn't counted. Whether a charge more positive than +2 is stable isn't known, since that turns on an energy that this method can't give.", "These numbers aren't settled, and are only for information. With the Fermi level at the valence-band top, the formation energy came out at 4.00 eV at a charge of +5, 3.36 eV at +4 and 2.96 eV at +3. Counted from the valence-band top, the runs put the level (+3/+2) at 0.23 eV.", "The level (+2/+1) lies inside r²SCAN's own valence band, and would leave the gap if it moved with that edge to HSE06's. By this method, the last hole at a charge of +2 is bound hardly more deeply, if at all, than one that traps itself in the perfect crystal, which gains 0.40 eV with its self-interaction avoided. So it may belong or pass to the host, and that charge may not be stable. HSE06 often makes so wide a gap too narrow, by a few tenths of an eV or, in the widest, by over 2 eV, so levels may lie further from one edge or both than is given, and one just inside the true gap may be missed. The edges' error also passes into the formation energies of charged states, and of those with a shallow or localised carrier.", "The chemical potentials rest on energies at 0 K in r²SCAN, by our DFT code, of the elements, the host and any competing phases, each relaxed within its symmetry and searched for lower magnetic states in small cells. Those phases were picked from lists of known and predicted crystals by earlier calculations and learned potentials' estimates, so one may have been missed. Unmeasured cells that seem to be only the host with a little of the guest weren't counted."], "on HSE06": ["Our DFT code then relaxed the perfect cell and twelve of the defect's structures in HSE06, on the same lattice. The perfect cell's atoms moved by up to 0.01 Å, which gained 0.01 eV, and the defect's structures were given the same moves beforehand. The valence-band top and the gap of 5.35 eV are HSE06's by our DFT code for the crystal's own cell, whose atoms were relaxed likewise, but on a k-mesh and with its symmetry kept. That hardly changed the gap.", "The study in r²SCAN has these doubts. At a charge of +3, but for the move of the valence-band top to HSE06's, holes are bound hardly more deeply than in the perfect crystal, if at all, and may lie on the host. So that charge isn't counted. Whether a charge more positive than +2 is stable isn't known, since that turns on an energy that this method can't give. The hybrid started only from its structures and what those became in the other hybrid, so a level beside a charge of +3 isn't settled here either.", "At each structure's end our DFT code searched for a lower electronic state, with the net spin free. The atoms were held in that search, so it can miss a state that is lower only once they have moved. For the states that count it found none more than 0.03 eV lower.", "At a charge of −2 the defect was also relaxed from the structure and spin that it has in DD-RSH-CAM, which gave the state that counts, whose gain on relaxing is from there.", "With r²SCAN, VASP also relaxed the states that are stable or nearly so in a larger supercell, of 128 atoms whose images lie 11.9 Å apart, and corrected them likewise. That changed their energies by +0.56 eV at +4, +0.14 eV at +3, +0.05 eV at +2, +0.39 eV at +1, +0.51 eV at 0, +0.68 eV at −1, +0.89 eV at −2 and +1.10 eV at −3. HSE06 wasn't run in that cell, and its energies at those charges are given the same changes. A still larger cell might move a level by up to as much again, either way. Any other charge takes the change of the nearest one that was repeated, or of that one's earlier structure where the larger cell chose another.", "As the Fermi level rises through the gap, the defect's charge goes from +2 to +1, then −1, then −2. (+2/+1) lies 0.12 eV above the valence-band top and 5.23 eV below the conduction-band bottom. (+1/−1) lies 4.09 eV above the valence-band top and 1.26 eV below the conduction-band bottom. It takes more than one electron at once, but there the charge 0 lies 0.09 eV higher, so near that a negative U isn't shown. (−1/−2) lies 5.26 eV above the valence-band top and 0.08 eV below the conduction-band bottom.", "Counting from the valence-band top, the study from r²SCAN's energies, in the same gap, has (+3/+2) at 0.23 eV; (+2/+1) at 0.31 eV; (+1/−1) at 4.08 eV. Not all of that study's levels are settled.", "At a charge of +2, with one unpaired electron and 46% of the atoms' spin on one Au and one N, it has 2 N at 1.97 to 2.06 Å, and one Al atom has moved 1.7 Å away from it. At a charge of +1, it has 2 N at 1.96 to 2.06 Å and 1 Al at 2.27 Å, and one Al atom has moved 1.2 Å away from it. At a charge of −1, it has 2 N at 2.14 to 2.45 Å and 3 Al at 2.20 to 2.58 Å, and one Al atom has moved 1.3 Å away from it. At a charge of −2, with one unpaired electron and 50% of the atoms' spin on one Au and two Sc, it has 1 N at 2.14 Å and 2 Al at 2.18 to 2.51 Å, and one Al atom has moved 1.3 Å away from it.", "At a charge of +3 it can rearrange, but the best such structure that was found misses being stable by 0.01 eV where it comes nearest: it has 2 N at 1.97 to 2.04 Å, and one Al atom has moved 1.8 Å away from it.", "The defect's own relaxation in HSE06 gained 0.05 eV at +5, 0.04 eV at +4, 0.03 eV at +3, 0.02 eV at +2, 0.02 eV at +1, 0.02 eV at 0, 0.03 eV at −1, 0.02 eV at −2 and 0.01 eV at −3.", "The following capture's numbers are only for information, and aren't settled, since one of its two states isn't counted as stable. At a charge of −1 the defect can capture a hole from the valence-band top, which frees 4.00 eV. The atoms then move, by 3.1 amu^½ Å in mass-weighted distance, and give 0.87 eV to phonons, so the emission peaks at 3.13 eV. Of that relaxation, 0.23 eV is the correction for the cell's size, mostly for the ions' polarisation beyond it. The motion and its forces are only those within the cell. By the forces that set off that motion, the phonons' mean energy is 64 meV, and so the Huang–Rhys factor is 14. That makes the band 0.55 eV wide at half its height in the cold, and 0.60 eV at 300 K. The two states' parabolas cross 2.8 eV up, which is the classical barrier to capture without light. Any error in HSE06's gap passes into these energies. This capture is at the level (0/−1), 4.00 eV above the valence-band top and 1.35 eV below the conduction-band bottom. That isn't among the levels above, since the state at a charge of 0 misses being stable by 0.09 eV where it comes nearest. In that state, with one unpaired electron and 43% of the atoms' spin on one Au and one N, it has 2 N at 2.08 to 2.20 Å and 2 Al at 2.24 to 2.48 Å, and one Al atom has moved 1.3 Å away from it.", "Where Au has a partly filled d or f shell, its levels are less sure, since its starting structures and spins come from semilocal functionals, and a hybrid too can misplace such a shell. That near the valence-band top, and at so high a charge, (+2/+1) may not lie in the gap at all, given the error of the correction for the cell's size. That near the conduction-band bottom, and at so high a charge, (−1/−2) may not lie in the gap at all, given the error of the correction for the cell's size.", "In the study in r²SCAN, the last hole at a charge of +2 is bound hardly more deeply, if at all, than one that traps itself in the perfect crystal, which gains 0.40 eV with its self-interaction avoided. So it may belong or pass to the host, and that charge may not be stable. HSE06 often makes so wide a gap too narrow, by a few tenths of an eV or, in the widest, by over 2 eV, so levels may lie further from one edge or both than is given, and one just inside the true gap may be missed."], "on DD-RSH-CAM": ["Our DFT code then relaxed the perfect cell and twelve of the defect's structures in DD-RSH-CAM, on the same lattice. The perfect cell's atoms moved by up to 0.01 Å, which gained 0.01 eV, and the defect's structures were given the same moves beforehand. The valence-band top and the gap of 6.00 eV are DD-RSH-CAM's by our DFT code for the crystal's own cell, whose atoms were relaxed likewise, but on a k-mesh and with its symmetry kept. That hardly changed the gap. DD-RSH-CAM's share of exact exchange falls from 100% at short range to 22% at long range, which is the inverse of the crystal's electronic permittivity, and is half way between at 0.3 Å.", "The study in r²SCAN has these doubts. At a charge of +3, but for the move of the valence-band top to HSE06's, holes are bound hardly more deeply than in the perfect crystal, if at all, and may lie on the host. So that charge isn't counted. Whether a charge more positive than +2 is stable isn't known, since that turns on an energy that this method can't give. The hybrid started only from its structures and what those became in the other hybrid, so a level beside a charge of +3 isn't settled here either.", "At each structure's end our DFT code searched for a lower electronic state, with the net spin free. The atoms were held in that search, so it can miss a state that is lower only once they have moved. For the states that count it found none more than 0.03 eV lower.", "At a charge of −2 the defect was also relaxed from the structure and spin that it has in HSE06, which gave no clearly lower state that it holds tightly.", "With r²SCAN, VASP also relaxed the states that are stable or nearly so in a larger supercell, of 128 atoms whose images lie 11.9 Å apart, and corrected them likewise. That changed their energies by +0.56 eV at +4, +0.14 eV at +3, +0.05 eV at +2, +0.39 eV at +1, +0.51 eV at 0, +0.68 eV at −1, +0.89 eV at −2 and +1.10 eV at −3. DD-RSH-CAM wasn't run in that cell, and its energies at those charges are given the same changes. A still larger cell might move a level by up to as much again, either way. Any other charge takes the change of the nearest one that was repeated, or of that one's earlier structure where the larger cell chose another.", "As the Fermi level rises through the gap, the defect's charge seems to go from +4 to +3, then +2, then +1, then −1, then −2. (+4/+3) isn't settled, and came out 0.32 eV above the valence-band top and 5.68 eV below the conduction-band bottom. (+3/+2) isn't settled, and came out 0.39 eV above the valence-band top and 5.62 eV below the conduction-band bottom. (+2/+1) lies 0.47 eV above the valence-band top and 5.54 eV below the conduction-band bottom. (+1/−1) lies 4.67 eV above the valence-band top and 1.34 eV below the conduction-band bottom. It takes more than one electron at once, but there the charge 0 lies 0.07 eV higher, so near that a negative U isn't shown. (−1/−2) lies 5.84 eV above the valence-band top and 0.17 eV below the conduction-band bottom.", "Counting from the valence-band top, the study from r²SCAN's energies, in HSE06's gap of 5.3 eV, has (+3/+2) at 0.23 eV; (+2/+1) at 0.31 eV; (+1/−1) at 4.08 eV. That puts (+3/+2) 5.11 eV, (+2/+1) 5.04 eV and (+1/−1) 1.26 eV below HSE06's conduction-band bottom. Not all of that study's levels are settled.", "At a charge of +3, it has 2 N at 1.97 to 2.04 Å, and one Al atom has moved 1.8 Å away from it. At a charge of +4, with one unpaired electron and 49% of the atoms' spin on one N, it has 5 N at 2.12 to 2.53 Å, and 3 Al atoms have moved 1.0 Å away from it. At a charge of +2, with one unpaired electron and 49% of the atoms' spin on one Au and one N, it has 2 N at 1.97 to 2.06 Å, and one Al atom has moved 1.7 Å away from it. At a charge of +1, it has 2 N at 1.96 to 2.07 Å and 2 Al at 2.27 to 2.39 Å, and one Al atom has moved 1.2 Å away from it. At a charge of −1, it has 2 N at 2.14 to 2.46 Å and 3 Al at 2.21 to 2.60 Å, and one Al atom has moved 1.3 Å away from it.", "At a charge of −3 it can rearrange, but the best such structure that was found misses being stable by 0.10 eV where it comes nearest: it has 6 Al at 2.19 to 3.01 Å, 1 N at 2.25 Å and 2 Sc at 2.86 to 3.13 Å, and one Al atom has moved 1.3 Å away from it.", "The defect's own relaxation in DD-RSH-CAM gained 0.06 eV at +5, 0.06 eV at +4, 0.05 eV at +3, 0.03 eV at +2, 0.02 eV at +1, 0.03 eV at 0, 0.04 eV at −1, 0.08 eV at −2 and 0.03 eV at −3.", "The following capture's numbers are only for information, and aren't settled, since one of its two states isn't counted as stable. At a charge of −1 the defect can capture a hole from the valence-band top, which frees 4.60 eV. The atoms then move, by 2.9 amu^½ Å in mass-weighted distance, and give 0.86 eV to phonons, so the emission peaks at 3.74 eV. Of that relaxation, 0.23 eV is the correction for the cell's size, mostly for the ions' polarisation beyond it. The motion and its forces are only those within the cell. By the forces that set off that motion, the phonons' mean energy is 65 meV, and so the Huang–Rhys factor is 13. That makes the band 0.56 eV wide at half its height in the cold, and 0.60 eV at 300 K. The two states' parabolas cross 4.1 eV up, which is the classical barrier to capture without light. Any error in DD-RSH-CAM's gap passes into these energies. This capture is at the level (0/−1), 4.60 eV above the valence-band top and 1.41 eV below the conduction-band bottom. That isn't among the levels above, since the state at a charge of 0 misses being stable by 0.07 eV where it comes nearest. In that state, with one unpaired electron and 45% of the atoms' spin on one Au and one N, it has 2 N at 2.10 to 2.22 Å and 2 Al at 2.24 to 2.47 Å, and one Al atom has moved 1.3 Å away from it.", "Where Au has a partly filled d or f shell, its levels are less sure, since its starting structures and spins come from semilocal functionals, and a hybrid too can misplace such a shell. That near the conduction-band bottom, and at so high a charge, (−1/−2) may not lie in the gap at all, given the error of the correction for the cell's size.", "In the study in r²SCAN, the last hole at a charge of +2 is bound hardly more deeply, if at all, than one that traps itself in the perfect crystal, which gains 0.40 eV with its self-interaction avoided. So it may belong or pass to the host, and that charge may not be stable.", "The search can miss holes that are trapped on separate anions, and the hybrid was given a further start for them only where its notes say so, on one choice of atoms. So a state with several holes may lie lower than any here, by some tenths of an eV or more, which would move or add levels on the valence band's side."]}, "run_times": ["HSE06 single point, with a search for lower states, in our DFT code, 2 runs (64 to 65 atoms): 113 to 157 s each on 8 vCPUs (AMD EPYC, Intel Xeon).", "HSE06 relaxation, with a search for lower states, in our DFT code, 13 runs (64 to 65 atoms): 65 to 1,624 s each on 8 vCPUs (AMD EPYC, Intel Xeon).", "HSE06 band edges of the host in our DFT code (16 atoms): 15 s on 16 vCPUs (AMD EPYC).", "HSE06 relaxation of the host's own cell in our DFT code (16 atoms): 73 s on 8 vCPUs (Intel Xeon).", "HSE06 band edges of the host in our DFT code (16 atoms): 43 s on 8 vCPUs (AMD EPYC).", "DD-RSH-CAM single point, with a search for lower states, in our DFT code, 2 runs (64 to 65 atoms): 198 to 382 s each on 8 vCPUs (AMD EPYC, Intel Xeon).", "DD-RSH-CAM relaxation, with a search for lower states, in our DFT code, 13 runs (64 to 65 atoms): 95 to 1,448 s each on 8 vCPUs (AMD EPYC, Intel Xeon).", "DD-RSH-CAM band edges of the host in our DFT code (16 atoms): 23 s on 16 vCPUs (AMD EPYC).", "DD-RSH-CAM relaxation of the host's own cell in our DFT code (16 atoms): 127 s on 8 vCPUs (Intel Xeon).", "DD-RSH-CAM band edges of the host in our DFT code (16 atoms): 192 s on 8 vCPUs (Intel Xeon).", "HSE06 single point of a reference in our DFT code (1 atoms): 36 s on 8 vCPUs (AMD EPYC).", "r²SCAN single point, with a search for lower states, in our DFT code, 5 runs (64 to 65 atoms): 20 to 51 s each on 8 vCPUs (AMD EPYC, Intel Xeon).", "r²SCAN single point of a reference in our DFT code (1 atoms): 6 s on 8 vCPUs (Intel Xeon).", "G₀W₀ of the host in our DFT code (16 atoms): 19 s on 16 vCPUs (AMD EPYC).", "G₀W₀ of a doped supercell in our DFT code, 3 runs (65 atoms): 28 to 96 s each on 16 vCPUs (AMD EPYC)."]}